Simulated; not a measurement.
{"formula": "K2C3O5N4", "space_group": "P2_1/c", "property": "spin–orbit splittings at the band edges", "method": {"name": "r²SCAN with spin–orbit coupling", "program": "dft", "known_error": "In our tests on 11 semiconductors with no atom heavier than tellurium, r²SCAN's split-off energies were typically 5% under the measured ones (in Carrier and Wei, arXiv:cond-mat/0403409), while its gaps are usually too narrow, and its spin splittings have had only one test against measurement (Sakano et al., arXiv:1205.3005)."}, "notes": ["The bands, and so the gap, were made self-consistent with spin–orbit coupling, with no atom moved.", "The crystal has an inversion, which with time reversal keeps every level twofold, so no band's spins are split.", "Coordinates of k are in the reciprocal axes of the conventional cell.", "The remaining notes are on the crystal's structure and ground state.", "The gap in r²SCAN is typically 20 to 30% too narrow, by our tests."], "structure": {"cell": {"a": 4.278, "b": 26.117, "c": 6.99, "beta": 107.77}, "sites": [["K", "4e", 0.1266, 0.2058, 0.0202], ["K", "4e", 0.1641, 0.5312, 0.7622], ["C", "4e", 0.0969, 0.1011, 0.4367], ["C", "4e", 0.1955, 0.1519, 0.5133], ["C", "4e", 0.2085, 0.6144, 0.2134], ["O", "4e", 0.2304, 0.0586, 0.489], ["O", "4e", 0.3053, 0.0987, 0.0456], ["O", "4e", 0.3169, 0.6334, 0.7544], ["O", "4e", 0.364, 0.535, 0.3339], ["O", "4e", 0.4891, 0.2108, 0.7363], ["N", "4e", 0.0244, 0.6884, 0.0836], ["N", "4e", 0.2657, 0.6659, 0.2206], ["N", "4e", 0.4307, 0.5819, 0.3392], ["N", "4e", 0.4651, 0.1656, 0.6695]], "relaxed_in": "r²SCAN", "starting_structure": "a measured one from the Crystallography Open Database"}, "values": {"r²SCAN_gap_without_the_coupling_eV": 1.97, "r²SCAN_gap_with_the_coupling_eV": 1.97, "valence_top_at": "near k = (0.5, 0, −0.42)", "conduction_bottom_at": "near k = (0.47, 0, −0.4)", "valence_spin_splitting_meV": 0, "valence_spin_splitting_coefficient_α_eV_Å": 0, "conduction_spin_splitting_meV": 0, "conduction_spin_splitting_coefficient_α_eV_Å": 0}, "ground_state": {"method": "r²SCAN", "program": "dft", "energy_above_hull_meV_per_atom": 609, "magnetic_order": "none"}, "notes_on_the_results": {"notes": ["Without the coupling, neither edge is a threefold level that lies clear of the other bands, so no split-off energy is given."]}, "run_times": {"this_property": ["r²SCAN+SOC single point with band energies (56 atoms, 21 k-points, with a search for the band edges over many further k-points): 56 s on 16 vCPUs (AMD EPYC)."]}}